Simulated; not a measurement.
{"series": "Sb adatoms at a close-packed step of metals' bcc (110) faces", "what_changes": "the substrate's metal", "about": "These values are gathered from the members' own records, and the series may have further members that aren't given here. A pair of members is compared in the methods that have both. The methods disagree on it if two put it in opposite orders, each by more than any stated margin, and it's otherwise too close to tell if one is within that margin. Signs are counted likewise. A percentage is null where the mean size is within the margin. Agreement between methods doesn't show that they're right.", "quantities": [{"quantity": "barrier for hopping along the step's foot, in eV", "methods_and_checks": ["Plane-wave PAW in the DFT code. Sites and paths were searched on a learned potential that was corrected to each member's first method, and were converged in every semilocal one, while any hybrid's values are single points. The steps lie only four to six rows apart, and wider terraces weren't tried. That, the slab's thinness and its k-mesh can each move a small value by a large part of itself. A barrier for hopping is the highest saddle on the lowest route that was found from the adatom's lowest site to a copy of it, less that site's energy. Against 5 measured barriers along steps, r²SCAN+rVV10's median error is 35% (0.27 eV), and against 10 measured Ehrlich–Schwoebel barriers it is 0.15 eV (120% of their mean size), with 0.68 eV the worst. PBEsol's are 39% and 136%, and RPBE's 30% and 98%. Always guessing the median measured value would err by 18% and 0.05 eV (44%), so both miss our marks. It was noticed afterwards that one measured descent probably counts from a trap at the step's brink. Counted so, r²SCAN+rVV10's median error falls to 0.10 eV (85%), which still misses. Real steps have kinks, at which descent can be easier."], "members": [{"member": "V(110)", "note": "Its own record lists a doubt.", "PBEsol": 0.431, "r²SCAN+rVV10": 0.455, "RPBE": 0.366}, {"member": "Fe(110)", "RPBE": 0.269, "r²SCAN+rVV10": 0.323}, {"member": "Nb(110)", "note": "Its own record lists a doubt.", "PBEsol": 0.581, "r²SCAN+rVV10": 0.604, "RPBE": 0.534}, {"member": "Mo(110)", "note": "Its own record lists a doubt.", "r²SCAN+rVV10": 0.531, "PBEsol": 0.489, "RPBE": 0.447}, {"member": "Ta(110)", "note": "Its own record lists a doubt.", "PBEsol": 0.616, "r²SCAN+rVV10": 0.65, "RPBE": 0.568}, {"member": "W(110)", "note": "Its own record lists a doubt.", "r²SCAN+rVV10": 0.557, "PBEsol": 0.509, "RPBE": 0.469}], "agreement": {"margin": 0.02, "RPBE against r²SCAN+rVV10": {"on_each_member's_sign": {"agree": 6, "disagree": 0}, "on_each_pair's_order": {"agree": 15, "disagree": 0}, "mean_difference": -0.0778, "mean_absolute_difference_as_percent_of_the_mean_size": 15.0, "mean_absolute_difference_in_changes_between_members_as_percent_of_their_mean_size": 11.0}, "PBEsol against r²SCAN+rVV10": {"on_each_member's_sign": {"agree": 5, "disagree": 0}, "on_each_pair's_order": {"agree": 9, "disagree": 0, "too_close_to_tell": 1}, "mean_difference": -0.0342, "mean_absolute_difference_as_percent_of_the_mean_size": 6.1, "mean_absolute_difference_in_changes_between_members_as_percent_of_their_mean_size": 14.7}}}, {"quantity": "Ehrlich–Schwoebel barrier, by a hop, in eV", "methods_and_checks": ["Plane-wave PAW in the DFT code. Sites and paths were searched on a learned potential that was corrected to each member's first method, and were converged in every semilocal one, while any hybrid's values are single points. The steps lie only four to six rows apart, and wider terraces weren't tried. That, the slab's thinness and its k-mesh can each move a small value by a large part of itself. An Ehrlich–Schwoebel barrier is the descent's saddle less that of the terrace's hop. Against 5 measured barriers along steps, r²SCAN+rVV10's median error is 35% (0.27 eV), and against 10 measured Ehrlich–Schwoebel barriers it is 0.15 eV (120% of their mean size), with 0.68 eV the worst. PBEsol's are 39% and 136%, and RPBE's 30% and 98%. Always guessing the median measured value would err by 18% and 0.05 eV (44%), so both miss our marks. It was noticed afterwards that one measured descent probably counts from a trap at the step's brink. Counted so, r²SCAN+rVV10's median error falls to 0.10 eV (85%), which still misses. Real steps have kinks, at which descent can be easier."], "members": [{"member": "V(110)", "note": "Its own record lists a doubt.", "PBEsol": 0.985, "r²SCAN+rVV10": 1.057, "RPBE": 0.896}, {"member": "Fe(110)", "RPBE": 0.639, "r²SCAN+rVV10": 0.855}, {"member": "Nb(110)", "note": "Its own record lists a doubt.", "PBEsol": 0.747, "r²SCAN+rVV10": 0.777, "RPBE": 0.671}, {"member": "Mo(110)", "note": "Its own record lists a doubt.", "r²SCAN+rVV10": 0.533, "PBEsol": 0.547, "RPBE": 0.441}, {"member": "Ta(110)", "note": "Its own record lists a doubt.", "PBEsol": 0.652, "r²SCAN+rVV10": 0.644, "RPBE": 0.518}, {"member": "W(110)", "note": "Its own record lists a doubt.", "r²SCAN+rVV10": 0.387, "PBEsol": 0.414, "RPBE": 0.311}], "agreement": {"margin": 0.02, "RPBE against r²SCAN+rVV10": {"on_each_member's_sign": {"agree": 6, "disagree": 0}, "on_each_pair's_order": {"agree": 14, "disagree": 1}, "mean_difference": -0.129, "mean_absolute_difference_as_percent_of_the_mean_size": 18.3, "mean_absolute_difference_in_changes_between_members_as_percent_of_their_mean_size": 20.8}, "PBEsol against r²SCAN+rVV10": {"on_each_member's_sign": {"agree": 5, "disagree": 0}, "on_each_pair's_order": {"agree": 10, "disagree": 0}, "mean_difference": -0.0106, "mean_absolute_difference_as_percent_of_the_mean_size": 4.4, "mean_absolute_difference_in_changes_between_members_as_percent_of_their_mean_size": 15.3}}}, {"quantity": "Ehrlich–Schwoebel barrier, by exchange, in eV", "methods_and_checks": ["Plane-wave PAW in the DFT code. Sites and paths were searched on a learned potential that was corrected to each member's first method, and were converged in every semilocal one, while any hybrid's values are single points. The steps lie only four to six rows apart, and wider terraces weren't tried. That, the slab's thinness and its k-mesh can each move a small value by a large part of itself. An Ehrlich–Schwoebel barrier is the descent's saddle less that of the terrace's hop. Against 5 measured barriers along steps, r²SCAN+rVV10's median error is 35% (0.27 eV), and against 10 measured Ehrlich–Schwoebel barriers it is 0.15 eV (120% of their mean size), with 0.68 eV the worst. PBEsol's are 39% and 136%, and RPBE's 30% and 98%. Always guessing the median measured value would err by 18% and 0.05 eV (44%), so both miss our marks. It was noticed afterwards that one measured descent probably counts from a trap at the step's brink. Counted so, r²SCAN+rVV10's median error falls to 0.10 eV (85%), which still misses. Real steps have kinks, at which descent can be easier."], "members": [{"member": "V(110)", "note": "Its own record lists a doubt.", "PBEsol": 0.141, "r²SCAN+rVV10": 0.043, "RPBE": 0.145}, {"member": "Fe(110)", "RPBE": 0.185, "r²SCAN+rVV10": 0.198}, {"member": "Nb(110)", "note": "Its own record lists a doubt.", "PBEsol": 0.354, "r²SCAN+rVV10": 0.258, "RPBE": 0.414}, {"member": "Mo(110)", "note": "Its own record lists a doubt.", "r²SCAN+rVV10": 0.678, "PBEsol": 0.644, "RPBE": 0.645}, {"member": "Ta(110)", "note": "Its own record lists a doubt.", "PBEsol": 0.575, "r²SCAN+rVV10": 0.468, "RPBE": 0.544}, {"member": "W(110)", "note": "Its own record lists a doubt.", "r²SCAN+rVV10": 1.269, "PBEsol": 1.238, "RPBE": 1.211}], "agreement": {"margin": 0.02, "RPBE against r²SCAN+rVV10": {"on_each_member's_sign": {"agree": 6, "disagree": 0}, "on_each_pair's_order": {"agree": 15, "disagree": 0}, "mean_difference": 0.0383, "mean_absolute_difference_as_percent_of_the_mean_size": 15.0, "mean_absolute_difference_in_changes_between_members_as_percent_of_their_mean_size": 20.1}, "PBEsol against r²SCAN+rVV10": {"on_each_member's_sign": {"agree": 5, "disagree": 0}, "on_each_pair's_order": {"agree": 10, "disagree": 0}, "mean_difference": 0.0472, "mean_absolute_difference_as_percent_of_the_mean_size": 13.5, "mean_absolute_difference_in_changes_between_members_as_percent_of_their_mean_size": 14.3}}}, {"quantity": "energy at the step's foot, from the terrace, in eV", "methods_and_checks": ["Plane-wave PAW in the DFT code. Sites and paths were searched on a learned potential that was corrected to each member's first method, and were converged in every semilocal one, while any hybrid's values are single points. The steps lie only four to six rows apart, and wider terraces weren't tried. That, the slab's thinness and its k-mesh can each move a small value by a large part of itself. It is negative where the step's foot binds the adatom more strongly than the terrace does. It wasn't checked against measurements."], "members": [{"member": "V(110)", "note": "Its own record lists a doubt.", "PBEsol": -0.881, "RPBE": -0.641}, {"member": "Fe(110)", "RPBE": -0.468, "r²SCAN+rVV10": -0.518}, {"member": "Nb(110)", "note": "Its own record lists a doubt.", "PBEsol": -0.929, "r²SCAN+rVV10": -0.937, "RPBE": -0.762}, {"member": "Mo(110)", "note": "Its own record lists a doubt.", "r²SCAN+rVV10": -0.504, "PBEsol": -0.523, "RPBE": -0.372}, {"member": "Ta(110)", "note": "Its own record lists a doubt.", "PBEsol": -0.78, "r²SCAN+rVV10": -0.834, "RPBE": -0.614}, {"member": "W(110)", "note": "Its own record lists a doubt.", "r²SCAN+rVV10": -0.372, "PBEsol": -0.39, "RPBE": -0.233}]}, {"quantity": "adsorption energy at the step's foot, in eV", "methods_and_checks": ["Plane-wave PAW in the DFT code. Sites and paths were searched on a learned potential that was corrected to each member's first method, and were converged in every semilocal one, while any hybrid's values are single points. The steps lie only four to six rows apart, and wider terraces weren't tried. That, the slab's thinness and its k-mesh can each move a small value by a large part of itself. An adsorption energy is from the clean slab and the free atom, and is negative where the atom binds. Against 26 measured adsorption energies of metal atoms, nearly all on metals, r²SCAN+rVV10's median error is 26% (0.53 eV; always guessing the measured median gives 15%), and it binds too strongly in 21. That misses our mark of 10%."], "members": [{"member": "V(110)", "note": "Its own record lists a doubt.", "PBEsol": -5.602, "r²SCAN+rVV10": -5.174, "RPBE": -4.562}, {"member": "Fe(110)", "RPBE": -4.192, "r²SCAN+rVV10": -4.894}, {"member": "Nb(110)", "note": "Its own record lists a doubt.", "PBEsol": -5.591, "r²SCAN+rVV10": -5.495, "RPBE": -4.616}, {"member": "Mo(110)", "note": "Its own record lists a doubt.", "r²SCAN+rVV10": -5.422, "PBEsol": -5.581, "RPBE": -4.533}, {"member": "Ta(110)", "note": "Its own record lists a doubt.", "PBEsol": -5.595, "r²SCAN+rVV10": -5.565, "RPBE": -4.628}, {"member": "W(110)", "note": "Its own record lists a doubt.", "r²SCAN+rVV10": -5.374, "PBEsol": -5.533, "RPBE": -4.476}], "agreement": {"margin": 0.02, "all methods": {"on_each_member's_sign": {"agree": 6, "disagree": 0}, "on_each_pair's_order": {"agree": 8, "disagree": 2, "too_close_to_tell": 5}}, "RPBE against r²SCAN+rVV10": {"on_each_member's_sign": {"agree": 6, "disagree": 0}, "on_each_pair's_order": {"agree": 12, "disagree": 2, "too_close_to_tell": 1}, "mean_difference": 0.82, "mean_absolute_difference_as_percent_of_the_mean_size": 15.4, "mean_absolute_difference_in_changes_between_members_as_percent_of_their_mean_size": 50.9}, "PBEsol against r²SCAN+rVV10": {"on_each_member's_sign": {"agree": 5, "disagree": 0}, "on_each_pair's_order": {"agree": 3, "disagree": 2, "too_close_to_tell": 5}, "mean_difference": -0.174, "mean_absolute_difference_as_percent_of_the_mean_size": 3.2, "mean_absolute_difference_in_changes_between_members_as_percent_of_their_mean_size": 95.1}}}]}